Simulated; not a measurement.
{"formula": "Sr4CoFeO8", "space_group": "Cmmm", "property": "orbital make-up of the electronic states", "method": {"name": "r²SCAN+U (U = 2.3 eV on Co and 2.5 eV on Fe), with Löwdin's projections of the states", "program": "our DFT code", "known_error": "In our tests on eleven compounds of Cr to Ni, VASP's U, which acts on other orbitals than our DFT code's, gave the d states 1 to 9 points more of the valence edge, in one made the lowest empty state another band's, and moved the d states' centre up by up to 0.4 eV and the anion's p down by up to 0.6 in the five where those were compared, while another choice of orbitals often changes a share by 10 to 60% of itself."}, "notes": ["Our DFT code projects the states on free atoms' orbitals, made orthogonal by Löwdin's method, and our own script averages over energy, so counts and shares are approximate.", "A shell's centre is the mean energy of the middle 80% of its filled states, over all its element's atoms, and its marks are the means around their 10% and 90% points. Its count includes its share of the bonds, so a formally empty shell has one too.", "What a shell has below the lowest energy that is counted, as in the 2s bands of N, O and F, is left out, so its count can be short.", "Energies are from the valence-band top, and states are counted down to −12 eV. A shell may have gaps between its marks, so its centre is a mean and needn't be a level. Weight in a distant band can pull a mark far out, and the centre too.", "The U lowers the filled states of the shell that it acts on and raises the empty ones, so these figures depend on its size.", "The shares of the highest filled and the lowest empty state are means over any states that are degenerate with them. Those within 0.3 eV can differ, since a flatter band nearby can outweigh that state.", "The rest of the states lies in shells that aren't named, such as most elements' outer s, or in no orbital, as between the atoms. Most metals' empty p shells aren't projected on, so their neighbours' counts and shares take in part of that weight.", "The empty d shell of Sr is projected on for the shares, and not for the counts.", "The d shell of Sr is wide enough to take in part of the neighbours' states, so its weight in the filled states can be too high.", "The remaining notes are on the crystal's structure and ground state.", "In our tests on oxides, the gap in r²SCAN with a U missed measured ones by 0.5 eV on average, and was about as often too wide as too narrow.", "r²SCAN+U can choose the wrong magnetic order, or give one to a crystal that really has none."], "caution": "The crystal's structure or ground state is in some doubt; see the notes after the results.", "structure": {"cell": {"a": 5.471, "b": 12.305, "c": 5.47}, "sites": [["Sr", "4i", 0, 0.3587, 0], ["Sr", "4j", 0, 0.1412, 0.5], ["Co", "2a", 0, 0, 0], ["Fe", "2c", 0.5, 0, 0.5], ["O", "4i", 0, 0.1548, 0], ["O", "4j", 0, 0.343, 0.5], ["O", "8o", 0.2583, 0, 0.2583]], "relaxed_in": "r²SCAN+U (U = 2.3 eV on Co and 2.5 eV on Fe)", "starting_structure": "a guess, made by putting other elements into another crystal's structure, and relaxing or resizing it with learned potentials"}, "values": {"filled_shells": {"Co 3d": {"electrons_per_atom": 6.8, "centre_eV": -5.33, "lower_mark_eV": -7.2, "upper_mark_eV": -1.9}, "Fe 3d": {"electrons_per_atom": 5.6, "centre_eV": -6.09, "lower_mark_eV": -7.3, "upper_mark_eV": -2.8}, "O 2p": {"electrons_per_atom": 5.2, "centre_eV": -2.51, "lower_mark_eV": -5.1, "upper_mark_eV": -1.0}}, "shares_within_0.3_eV_of_the_valence_band_top_percent": {"O 2p": 75, "Co 3d": 17, "Sr 4d": 2, "Fe 3d": 1, "the rest": 4}, "shares_within_0.3_eV_of_the_conduction_band_bottom_percent": {"O 2p": 65, "Fe 3d": 25, "Sr 4d": 3, "Co 3d": 2, "the rest": 6}, "shares_of_the_highest_filled_state_percent": {"O 2p": 76, "Co 3d": 19, "Sr 4d": 1, "the rest": 3}, "shares_of_the_lowest_empty_state_percent": {"O 2p": 61, "Fe 3d": 27, "Sr 4d": 5, "the rest": 7}, "other_spins_edge_below_the_valence_band_top_eV": 0.66, "other_spins_edge_above_the_conduction_band_bottom_eV": 0.5, "top_and_bottom_have_opposite_spins": false}, "ground_state": {"method": "r²SCAN+U", "program": "our DFT code", "energy_above_hull_meV_per_atom": 0, "magnetic_order": "ferromagnetic", "kind_of_order_is_decided_in_this_method": false}, "notes_on_the_results": {"notes": ["The remaining notes are on the crystal's structure and ground state.", "The magnetic order is undecided, since the lowest states are too close to rank with confidence.", "The gap depends on the order: in r²SCAN+U and on the same k-points, another state, with opposed spins and no net moment, has a gap that is 0.31 eV wider.", "The electrons with a U may settle in several states, and this is the lowest that a search found in this cell."]}, "run_times": {"this_property": ["Our DFT code, r²SCAN+U single point with density of states, 2 runs (14 atoms, 6×6×6 k-mesh, 1,210-point k-mesh for the density of states, spin-polarised): 59 to 78 s each on 16 vCPUs (Intel Xeon).", "Of these, the runs added for the analysis of the shells (methods run: r²SCAN+U) used 16 vCPU-minutes.", "Of these, the runs added for the analysis of the band edges (methods run: r²SCAN+U) used 21 vCPU-minutes.", "A calculation may also rest on runs that weren't added for it."]}}